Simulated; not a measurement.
{"formula": "Cd12Ge17B8O58", "space_group": "P-4", "property": "relaxed structure and ground state", "method": {"name": "rev-vdW-DF2", "program": "VASP 6.6.1", "in_general": "The crystal is relaxed with density functional theory in VASP, a plane-wave PAW code, using rev-vdW-DF2, a nonlocal van der Waals functional, with spin. DFT starts from a learned potential's guess (PET-MAD or PET-OMat) where that lies near the starting structure, and from the starting structure too where the guess goes far. A few collinear magnetic orders are tried wherever a moment survives, and the relaxation keeps the starting symmetry unless such an order lowers it. All this is at 0 K, for perfectly ordered crystals, without zero-point energy, spin–orbit coupling or a Hubbard U. VASP gives the energies, forces and stresses, and our own optimiser moves the atoms and the cell, with the stress corrected for the finite cutoff."}, "values": {"volume_Å3_per_atom": 11.27, "density_g_per_cm3": 5.58, "formation_energy_eV_per_atom": -1.805, "band_gap_eV": 1.93, "least_direct_gap_eV": 2.11, "magnetic_order": "none"}, "structure": {"cell": {"a": 15.039, "c": 4.733}, "sites": [["Cd", "4h", 0.0104, 0.3246, 0.4861], ["Cd", "4h", 0.1068, 0.8536, 0.4895], ["Cd", "4h", 0.2459, 0.6394, 0.4978], ["Ge", "1a", 0, 0, 0], ["Ge", "4h", 0.104, 0.5142, 1.0013], ["Ge", "4h", 0.1914, 0.2838, 0.0006], ["Ge", "4h", 0.2168, 0.4235, 0.4988], ["Ge", "4h", 0.3556, 0.4633, 0.9928], ["B", "4h", 0.0274, 0.1849, 0.9609], ["B", "4h", 0.1184, 0.7084, 0.9743], ["O", "2g", 0, 0.5, 0.1849], ["O", "4h", 0.0227, 0.0953, 0.7971], ["O", "4h", 0.0346, 0.1787, 0.2564], ["O", "4h", 0.051, 0.7676, 0.8482], ["O", "4h", 0.1008, 0.6189, 0.8302], ["O", "4h", 0.1063, 0.2283, 0.8125], ["O", "4h", 0.1121, 0.4327, 0.7314], ["O", "4h", 0.1215, 0.7073, 0.274], ["O", "4h", 0.1418, 0.3504, 0.2668], ["O", "4h", 0.1869, 0.5213, 0.268], ["O", "4h", 0.2053, 0.7378, 0.835], ["O", "4h", 0.2578, 0.3296, 0.7278], ["O", "4h", 0.2809, 0.5049, 0.7288], ["O", "4h", 0.3129, 0.3934, 0.2619], ["O", "4h", 0.4, 0.5583, 0.1712]], "relaxed_in": "rev-vdW-DF2", "starting_structure": "a measured one from the Crystallography Open Database", "before_relaxation": {"space_group": "P-4", "cell": {"a": 14.928, "c": 4.697}, "sites": [["Cd", "4h", 0.0108, 0.3253, 0.4838], ["Cd", "4h", 0.1064, 0.8537, 0.4898], ["Cd", "4h", 0.2461, 0.6383, 0.4972], ["Ge", "1a", 0, 0, 0], ["Ge", "4h", 0.1045, 0.5136, 0.9999], ["Ge", "4h", 0.192, 0.2827, 0.0009], ["Ge", "4h", 0.2168, 0.4223, 0.4981], ["Ge", "4h", 0.3553, 0.4624, 0.9927], ["B", "4h", 0.0276, 0.1849, 0.9626], ["B", "4h", 0.118, 0.7074, 0.9736], ["O", "2g", 0, 0.5, 0.1767], ["O", "4h", 0.0213, 0.0948, 0.7983], ["O", "4h", 0.0342, 0.1784, 0.2575], ["O", "4h", 0.0495, 0.7655, 0.8474], ["O", "4h", 0.1024, 0.6172, 0.8295], ["O", "4h", 0.1074, 0.2267, 0.8151], ["O", "4h", 0.1132, 0.4326, 0.7297], ["O", "4h", 0.1213, 0.706, 0.2741], ["O", "4h", 0.1432, 0.3491, 0.2665], ["O", "4h", 0.1862, 0.5193, 0.2697], ["O", "4h", 0.2052, 0.7373, 0.8346], ["O", "4h", 0.257, 0.3288, 0.7271], ["O", "4h", 0.2814, 0.5031, 0.7265], ["O", "4h", 0.3128, 0.394, 0.2634], ["O", "4h", 0.3988, 0.5584, 0.1622]]}}, "measured": ["The calculation began from the structure of COD 4326212 (Xu et al., Inorganic Chemistry, 2011, doi:10.1021/ic2008254)."], "notes_on_the_results": {"notes": ["Relaxed Cd₁₂Ge₁₇B₈O₅₈: space group P-4, 95 atoms in the primitive cell, 11.27 Å³ per atom, 5.58 g/cm³", "Neighbours: Cd1 and Cd3 have 7 O at 2.26 to 2.71 Å [1 more O at 3.00 to 3.04 Å]. Cd2 has 8 O at 2.29 to 2.81 Å. Ge1, Ge2 and Ge3 have 4 O at 1.76 to 1.80 Å [GeO₄ tetrahedron, angles 103 to 122°]. Ge4 has 6 O at 1.88 to 1.93 Å [GeO₆ octahedron, angles 84 to 96°]. Ge5 has 4 O (1 at 1.77 and 3 at 1.79 Å) [GeO₄ tetrahedron, angles 105 to 119°]. B1 and B2 have 4 O at 1.41 to 1.56 Å. O1 and O15 have 2 Ge at 1.79 to 1.80 Å (122 to 125° apart). O2, O5 and O6 have 1 B at 1.53 to 1.56 Å, 1 Ge at 1.76 to 1.77 Å (B–O–Ge 116 to 125°) and 2 Cd at 2.31 to 2.71 Å. O3 and O8 have 1 B at 1.41 to 1.42 Å and 3 Cd at 2.27 to 2.48 Å. O4 has 2 B at 1.47 and 1.48 Å (134° apart) and 2 Cd at 2.29 and 2.39 Å. O7, O9, O10, O12 and O13 have 2 Ge at 1.77 to 1.93 Å (119 to 122° apart) and 1 Cd at 2.26 to 2.52 Å. O11 has 1 B at 1.53 Å, 1 Ge at 1.77 Å (B–O–Ge 124°) and 2 Cd at 2.26 and 2.81 Å. O14 has 2 Ge at 1.77 and 1.88 Å (124° apart) and 1 Cd at 2.59 Å. The shortest Cd–B distance is 3.02 Å, Ge–Ge 3.16 Å, Cd–Cd 3.21 Å and Cd–Ge 3.28 Å.", "Formation energy: −1.805 eV per atom, from hcp Cd (space group P6_3/mmc), Ge (space group Fd-3m), α-rhombohedral B (space group R-3m) and O₂ molecules.", "Magnetism: no moments survive from a start with parallel spins.", "Band gap (rev-vdW-DF2): 1.93 eV, indirect, from Z to Γ. The least direct gap is 2.11 eV, at Γ."]}, "run_times": {"this_calculation": ["The learned potential PET-MAD, first guess at the structure, which DFT may not use (95 atoms): 30 s on 4 vCPUs (Intel Xeon).", "VASP, rev-vdW-DF2 single point, 2 runs (95 atoms): 16 min (4 k-points, spin-polarised, light settings) and 38 min (20 k-points) on 32 vCPUs (AMD EPYC).", "The learned potential PET-OMat, finite-difference Hessian to precondition DFT's relaxation (95 atoms): 34 s on 4 vCPUs (Intel Xeon).", "VASP, rev-vdW-DF2 relaxation (95 atoms, 4 k-points, 3 steps): 54 min on 32 vCPUs (Intel Xeon).", "VASP, rev-vdW-DF2 single point with band energies (95 atoms, 12 k-points, bands at 81 k-points): 2.6 h on 32 vCPUs (AMD EPYC).", "Together these used 142 vCPU-hours."]}}